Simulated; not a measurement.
{"material": "amorphous Al₇₀Hf₂₂Si₈ oxynitride with 34% N", "nominal_atomic_percent": {"Al": 29.04, "Hf": 9.13, "N": 19.89, "O": 38.62, "Si": 3.32}, "how_its_cells_were_made": "The learned potential PET-MAD-S 1.6 cooled 6 melts of about 100 atoms (starting temperature 3900 to 4400 K) at 85 to 98 K/ps, with its pressure corrected to DFT's, to 45% of their starting temperature, and then to 300 K in a few ps. VASP, in r²SCAN+rVV10 without spin, then relaxed each glass's atoms and volume at 0 K. Springs kept the hot anions from pairing. So fast a quench leaves more disorder than a real glass has, and the composition may really crystallise or unmix.", "cell": "Number 5 of 6. One cell's values scatter about the glass's.", "atoms_in_the_cell": {"Al": 29, "Hf": 9, "N": 19, "O": 39, "Si": 3}, "structure": {"method": "A learned potential's quench, last relaxed in r²SCAN+rVV10 by our DFT code.", "cubic_cell_side_angstrom": 10.452, "positions_angstrom": {"Al": [[4.27, 2.61, 8.57], [8.47, 4.85, 6.73], [4.29, 10.25, 7.44], [3.99, 7.37, 6.62], [6.83, 6.64, 8.71], [9.07, 2.9, 4.52], [5.41, 9.28, 4.83], [3.41, 2.22, 5.65], [2.87, 1.26, 2.66], [3.66, 0.1, 10.37], [1.54, 1.85, 7.66], [3.5, 5.17, 4.21], [4.03, 7.77, 9.57], [8.9, 6.12, 1.1], [7.41, 3.7, 9.51], [7.03, 8.81, 7.29], [5.85, 5.61, 0.92], [9.62, 10.38, 8.24], [9.17, 7.72, 8.62], [1.35, 7.19, 7.42], [2.24, 9.42, 5.03], [6.09, 6.65, 5.76], [0.91, 4.43, 5.99], [9.21, 8.53, 2.72], [9.96, 8.66, 5.64], [5.27, 2.65, 0.89], [5.43, 10.4, 2.45], [6.79, 8.35, 0.49], [2.9, 4.49, 1.28]], "Hf": [[0.12, 4.72, 9.52], [8.45, 5.64, 3.83], [0.82, 1.53, 0.43], [0.78, 8.66, 0.11], [6.98, 1.79, 7.21], [8.12, 0.6, 0.25], [6.03, 2.45, 4.16], [1.04, 6.88, 3.72], [3.68, 7.74, 2.14]], "N": [[3.06, 6.91, 8.2], [4.44, 6.38, 5.15], [4.68, 4.29, 1.08], [9.94, 10.26, 10.17], [7.09, 2.5, 0.51], [9.62, 4.45, 5.37], [1.01, 5.32, 7.67], [8.95, 4.33, 0.36], [1.22, 7.87, 5.78], [3.36, 1.39, 7.52], [7.89, 3.37, 3.15], [8.92, 9.01, 7.14], [2.86, 5.91, 2.55], [5.23, 7.33, 0.52], [9.33, 7.53, 4.27], [3.88, 9.18, 6.0], [7.51, 8.29, 9.27], [5.71, 7.29, 7.49], [1.95, 5.07, 10.22]], "O": [[0.51, 8.19, 8.58], [9.99, 5.68, 2.53], [0.35, 8.15, 1.99], [0.82, 2.68, 9.19], [9.87, 6.76, 10.16], [5.31, 2.22, 6.01], [9.42, 1.92, 1.26], [6.1, 10.37, 7.24], [2.29, 2.67, 1.58], [10.38, 1.99, 3.98], [6.66, 5.3, 9.77], [8.48, 6.21, 7.87], [3.61, 4.16, 8.21], [7.27, 5.73, 2.07], [5.18, 8.73, 3.14], [1.79, 5.27, 4.77], [1.79, 2.93, 6.23], [2.96, 0.89, 4.41], [6.73, 8.32, 5.45], [1.95, 0.09, 10.13], [4.04, 3.45, 4.34], [5.04, 1.78, 2.42], [7.21, 5.34, 5.54], [3.77, 10.32, 1.68], [7.79, 2.13, 5.45], [0.38, 0.67, 7.33], [6.53, 10.05, 1.06], [0.45, 9.98, 4.69], [4.31, 1.72, 10.14], [6.03, 0.38, 4.12], [2.73, 8.11, 0.35], [8.21, 7.89, 1.45], [6.0, 2.9, 8.54], [2.42, 8.46, 3.52], [8.3, 3.56, 7.93], [1.2, 0.5, 2.31], [8.13, 0.92, 8.7], [4.28, 9.49, 9.09], [9.1, 10.27, 2.83]], "Si": [[2.57, 5.29, 8.62], [0.01, 0.5, 3.44], [8.33, 3.19, 1.5]]}}, "density": {"method": "The volume that VASP's r²SCAN+rVV10 gave after the learned potential's quench.", "known_error": "It was 4% from the measured density (root mean square) in 45 oxide glasses and dense films.", "g_per_cm3": 4.89}, "thermal_conductivity": {"method": "Calculated by the harmonic theory of Allen and Feldman, in r²SCAN+rVV10 without spin, by our plane-wave PAW DFT code. That relaxed the cell's atoms again at its volume, to 0.003 eV/Å, and found its force constants by perturbation theory, at 500 eV and Γ. They were interpolated to 4×4×4 wavevectors, with the long-ranged forces of the Born charges. A mode's diffusivity sums its couplings to the others by the heat flux, and we gave that sum's delta function a Gaussian's standard deviation of 1.5 meV, which is four spacings of the lower half of the modes. The modes have Bose–Einstein statistics, and the structure is frozen at every temperature. Anharmonicity, the long free paths of sound waves, any electrons' heat and a film's interfaces are left out.", "known_error": "It usually reads low, and it failed its check on films. For about 55 bulk oxide glasses at room temperature, it gave a median 0.8 of the measured value, and 0.65 to 1.1 for eight in ten. About a quarter of those were measured as diffusivities, which we multiplied by our own heat capacities. For 19 oxide and nitride films the median was 0.8 too, but that range was 0.5 to 1.6, and it predicted the changes between one laboratory's films no better than assuming none. In–Zn and In–Ga–Zn oxides read 0.45 to 0.75, and no oxide of Hf or Zr could be checked. Other temperatures are nearly unchecked, and the cold values can be much lower still, as Si₃N₄'s was at 100 K.", "at_300_k_w_per_m_k": 0.997, "along_x_y_and_z_at_300_k_w_per_m_k": [0.968, 0.994, 1.03], "by_temperature_w_per_m_k": {"100 K": 0.366, "150 K": 0.587, "200 K": 0.764, "250 K": 0.897, "300 K": 0.997, "400 K": 1.13, "500 K": 1.2, "600 K": 1.25}}, "dielectric_response": {"method": "Perturbation theory in r²SCAN+rVV10 by our DFT code, on a shifted 2×2×2 mesh, with the ions' part from the harmonic modes at Γ. One soft mode can dominate that part in a cell.", "known_error": "These weren't themselves checked against measurements. In 356 oxide cells both constants were a median 2% above those of a method in VASP, whose static constant erred by about 25% against measured oxides. That one was 1.6 to 1.8 times too high for five of nine films with much La or Zr, and only 0.4 to 0.6 of the four highest measured constants, those of Nb₂O₅, SrTa₂O₆, LaLuO₃ and a bismuth borate.", "electronic_dielectric_constant": 3.75, "static_dielectric_constant": 11.6, "mean_born_charges_e": {"Al": 2.74, "Hf": 4.57, "N": -2.49, "O": -2.12, "Si": 3.16}}, "run_times": ["r²SCAN+rVV10 relaxation, perturbation theory with a field and Allen–Feldman sums in our DFT code (99 atoms): 417 s on 16 vCPUs (AMD EPYC)."]}